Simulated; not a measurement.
{"formula": "LiInSiF6", "space_group": "P312", "property": "relaxed structure and formation energy", "method": {"name": "r²SCAN", "program": "dft", "known_error": "On oxides and halides in our tests, it missed measured formation enthalpies by 0.07 eV per atom and volumes by 1% on average. Its competing phases and elements may have used any of our builds. Put on one zero, their energies agreed within 0.13 meV per atom in nine of ten, but about one magnetic run in fifty ended in another state."}, "notes": ["A learned potential took the relaxation's first steps, and DFT finished it. No distortion of lower symmetry was looked for, except any that an order of spins or orbitals brings, so the crystal may be unstable against one.", "The hull is built from a list of measured and predicted phases of these elements, in the same method. Most of those were relaxed by a learned potential and then loosely by DFT, which in a few left the potential's cell as it was.", "The formation energy is relative to bcc Li, tetragonal In, diamond Si and F₂ molecules.", "Our list of phases has no other structure of this formula, so none was compared.", "The gap of a halide in r²SCAN is typically 25 to 35% too narrow, by our tests."], "values": {"formation_energy_eV_per_atom": -3.047, "energy_above_hull_meV_per_atom": 23, "cohesive_energy_eV_per_atom": 4.59, "band_gap_eV": 4.15, "gap_is_direct": false, "least_direct_gap_eV": 4.35, "density_g_per_cm3": 3.39, "volume_Å3_per_atom": 14.38, "magnetic_order": "none", "dimensions_of_bonding": 3, "is_polar": false, "nearest_neighbours_Å": {"Si–F": 1.7, "Li–F": 2.01, "In–F": 2.76}, "neighbours": {"Li": "6 F at 2.01 Å [LiF₆ octahedron, angles 71 to 99°]", "In": "6 F at 2.76 Å", "Si": "6 F at 1.70 Å [SiF₆ octahedron, angles 86 to 93°]", "F": "1 Si at 1.70 Å, 1 Li at 2.01 Å and 1 In at 2.76 Å"}, "shortest_distances_of_other_pairs_Å": {"Li–Si": 2.88}, "lowest_mixture_of_other_formulas": [{"formula": "In2SiF6", "space_group": "Fmmm", "share_of_atoms": 0.5, "formation_energy_eV_per_atom": -2.758, "structure_is_by_analogy": true}, {"formula": "Li2SiF6", "space_group": "P321", "share_of_atoms": 0.5, "formation_energy_eV_per_atom": -3.384, "structure_is_from": "the Materials Project"}], "energy_above_that_mixture_meV_per_atom": 23}, "structure": {"cell": {"a": 4.987, "c": 6.007}, "sites": [["Li", "1a", 0, 0, 0], ["In", "1d", "1/3", "2/3", 0.5], ["Si", "1e", "2/3", "1/3", 0], ["F", "6l", 0.3799, 0.0628, 0.838]], "relaxed_in": "r²SCAN", "before_relaxation": {"source": "a calculated one from the Alexandria database", "space_group": "P312", "cell": {"a": 5.132, "c": 5.989}, "sites": [["Li", "1a", 0, 0, 0], ["In", "1d", "1/3", "2/3", 0.5], ["Si", "1e", "2/3", "1/3", 0], ["F", "6l", 0.3833, 0.0676, 0.8351]]}}, "notes_on_the_results": {"notes": ["Through its 6 F, Li shares edges with 3 Si, and corners with 6 In. Through its 6 F, In shares corners with 6 Li and 6 Si. Through its 6 F, Si shares edges with 3 Li, and corners with 6 In.", "No moments survive from a start with parallel spins.", "The band gap is indirect, from a point near k = (0.33, 0.33, 0.18) to M. The least direct gap lies at M. Here k is in the reciprocal axes of the conventional cell."]}, "run_times": {"relaxation_and_ground_state": ["The learned potential PET-MAD, first guess at the structure, which DFT may not use (9 atoms): 12 s on 4 vCPUs (AMD EPYC).", "r²SCAN single point (9 atoms, 81 k-points, spin-polarised): 7 s on 4 vCPUs (Intel Xeon).", "r²SCAN relaxation, 2 runs (9 atoms): 17 s (294 k-points, 2 steps) and 18 s (81 k-points, 6 steps) on 4 vCPUs (Intel Xeon).", "r²SCAN single point with band energies, 3 runs (9 atoms, 81 k-points): from 15 s (bands at 36 k-points) to 30 s (bands at 89 k-points) on 4 vCPUs (Intel Xeon), summing to 66 s.", "Together these used 8.0 vCPU-minutes."]}}